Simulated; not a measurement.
{"formula": "K4(O2)6Br", "space_group": "Im-3", "property": "orbital make-up of the electronic states", "method": {"name": "r²SCAN, with Löwdin's projections of the states", "program": "our DFT code", "known_error": "In our tests on 61 crystals, our DFT code and VASP agreed within 0.05 eV on a centre and 1 point on a share nine times in ten, but another choice of orbitals often changes a share by 10 to 60% of itself, and typically moves a centre by 0.1 eV, or by 0.3 for an early metal's d and 0.7 for a metal's p."}, "notes": ["Our DFT code projects the states on free atoms' orbitals, made orthogonal by Löwdin's method, and our own script averages over energy, so counts and shares are approximate.", "A shell's centre is the mean energy of the middle 80% of its filled states, over all its element's atoms, and its marks are the means around their 10% and 90% points. Its count includes its share of the bonds, so a formally empty shell has one too.", "What a shell has below the lowest energy that is counted, as in the 2s bands of N, O and F, is left out, so its count can be short.", "Energies are from the valence-band top, and states are counted down to −12 eV, or −17 for K 3p. A shell may have gaps between its marks, so its centre is a mean and needn't be a level. Weight in a distant band can pull a mark far out, and the centre too.", "The shares of the highest filled and the lowest empty state are means over any states that are degenerate with them. Those within 0.3 eV can differ, since a flatter band nearby can outweigh that state.", "The rest of the states lies in shells that aren't named, such as most elements' outer s, or in no orbital, as between the atoms. Most metals' empty p shells aren't projected on, so their neighbours' counts and shares take in part of that weight.", "These states are calculated without spin–orbit coupling, which would split Br 4p.", "The remaining notes are on the crystal's structure and ground state.", "r²SCAN can choose the wrong magnetic order, or give one to a crystal that really has none."], "caution": "The crystal's structure or ground state is in some doubt; see the notes after the results.", "structure": {"cell": {"a": 8.397}, "sites": [["K", "8c", 0.25, 0.25, 0.25], ["Br", "2a", 0, 0, 0], ["O", "24g", 0, 0.1212, 0.4249]], "relaxed_in": "r²SCAN", "starting_structure": "a calculated one from the Alexandria database"}, "values": {"filled_shells": {"K 3p": {"electrons_per_atom": 6.0, "centre_eV": -13.1, "lower_mark_eV": -13.3, "upper_mark_eV": -12.9}, "Br 4p": {"electrons_per_atom": 5.8, "centre_eV": -1.6, "lower_mark_eV": -1.7, "upper_mark_eV": -1.5}, "O 2p": {"electrons_per_atom": 4.0, "centre_eV": -5.14, "lower_mark_eV": -8.2, "upper_mark_eV": -0.7}}, "shares_within_0.3_eV_of_the_valence_band_top_percent": {"O 2p": 97, "the rest": 3}, "shares_within_0.3_eV_of_the_conduction_band_bottom_percent": {"O 2p": 98, "the rest": 2}, "shares_of_the_highest_filled_state_percent": {"O 2p": 98, "the rest": 2}, "shares_of_the_lowest_empty_state_percent": {"O 2p": 97, "the rest": 3}, "other_spins_edge_below_the_valence_band_top_eV": 0.01, "other_spins_edge_above_the_conduction_band_bottom_eV": 0.09, "top_and_bottom_have_opposite_spins": false}, "ground_state": {"method": "r²SCAN", "program": "our DFT code", "energy_above_hull_meV_per_atom": 39, "magnetic_order": "ferrimagnetic", "kind_of_order_is_decided_in_this_method": false}, "notes_on_the_results": {"notes": ["The highest energy at which K 3p holds most of the states is −12.76 eV, and the next band begins 4.10 eV above that.", "The remaining notes are on the crystal's structure and ground state.", "The magnetic order is undecided, since the lowest states are too close to rank with confidence.", "The gap depends on the order: in r²SCAN and on the same k-points, another state, with opposed spins and no net moment, has a gap that is 0.30 eV wider.", "Where a spin is spread over several atoms, as here, the gap in r²SCAN was typically about half of HSE06's in our tests."]}, "run_times": {"this_property": ["Our DFT code, r²SCAN single point with density of states (17 atoms, 5×5×5 k-mesh, 10×10×10 k-mesh for the density of states, spin-polarised): 77 s on 16 vCPUs (Intel Xeon)."]}}